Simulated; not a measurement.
{"material": "amorphous Zr₈₁Ta₁₉ oxide", "family": "optical oxide films and glasses", "design": {"base": "Zr", "second": "Ta", "second_percent": 19, "third": null, "third_percent": 0, "fourth": null, "fourth_percent": 0}, "nominal_atomic_percent": {"O": 67.69, "Ta": 6.14, "Zr": 26.17}, "method": "One cell of this glass, which learned potentials quenched from the melt and DFT then relaxed. One cell's values scatter about the glass's. Springs kept the hot anions from pairing. So fast a quench leaves more disorder than a real glass has, and the composition may really crystallise or unmix. VASP then calculated the cells in r²SCAN+rVV10 at one k-point, without spin. A cell counts as relaxed if no force is over 0.15 eV/Å. A learned potential proposes how the ions follow a strain or a field, and directions in which it slides are pinned. That can leave one cell's modulus a fifth too high. The moduli are Voigt's averages, an upper bound. Neighbours are counted within 1.32 times the cation's usual distance to its three nearest anions, and their means are over the cations. The mean bond length averages each kind of bond's median. The formation energy is from the elements' crystals and molecules, whose runs had their own cutoff and k-meshes, with no correction. The electrons' responses are plain r²SCAN's. The spectrum is of independent electrons on a finer mesh, with the empty bands raised by HSE06's shift. Tauc's line is fitted where α is 30,000 to 200,000 per cm, and no gap is given where it ends well below the cells' lowest transitions. The index is at 633 nm, from ε∞ in a finite field, with that spectrum's dispersion.", "check_against_measurements": {"summary": "Against measurements on dense films and bulk glasses of oxides and oxynitrides, this method's mean error, and its root-mean-square error in a change, were: density 1% low and 5% (45 cases); Young's modulus 18% low and 21% (29 cases); index 1% high and 3% (34 cases); dielectric constant κ 3% low and 37% (76 cases); Tauc gap 13% low and 23% (31 cases, and 1 with no value). Over amorphous materials of all sorts, they were 1% high and 2% for 50 bond lengths, and 1% high and 13% for 53 coordination numbers. No formation energy or thermal conductivity was compared.", "properties": {"density": {"bar": "met", "least_change_taken_as_resolved": "12%"}, "Young's modulus": {"bar": "missed, with an error in a change of 21% (23% among films), against a bar of 11% and 64% for predicting no change", "least_change_taken_as_resolved": "26%"}, "refractive index": {"bar": "missed, with an error in a change of 4.1% among films, against a bar of 3.5% and 19% for predicting no change", "least_change_taken_as_resolved": "7%"}, "dielectric constant κ": {"bar": "missed, with an error in a change of 37% (45% among films), against a bar of 15% and 90% for predicting no change", "least_change_taken_as_resolved": "57%"}, "Tauc gap": {"bar": "missed, with an error in a change of 23%, against a bar of 9% and 39% for predicting no change", "least_change_taken_as_resolved": "26%"}, "mean bond length": {"bar": "missed, with an error in a change of 2.7% among films, against a bar of 2% and 22% for predicting no change", "least_change_taken_as_resolved": "4%"}, "mean coordination number": {"bar": "missed, with an error in a change of 13% (15% among films), against a bar of 10% and 69% for predicting no change", "least_change_taken_as_resolved": "17%"}}}, "known_limit": "In the comparison with measurements, five of nine films with much La or Zr had a calculated κ of 1.6 to 1.8 times the measured one, though two of LaLuO₃ had a third too little. So a rise in κ that comes from adding either may not be real.", "atoms_in_the_cell": {"O": 67, "Ta": 6, "Zr": 26}, "density_g_per_cm3": 6.3, "youngs_modulus_gpa": 129.14, "mean_coordination": 6.562, "mean_bond_length_angstrom": 2.118, "formation_energy_ev_per_atom": -3.558, "bulk_modulus_gpa": 121.203, "shear_modulus_gpa": 48.827, "failures": [], "structure_from_the_learned_potential": {"cubic_cell_side_angstrom": 10.631, "positions_angstrom": {"O": [[9.176, 0.034, 2.845], [4.356, 3.23, 10.402], [2.273, 8.065, 0.423], [9.12, 6.597, 6.047], [2.713, 0.846, 10.318], [6.362, 4.494, 9.593], [1.235, 10.199, 1.894], [8.692, 5.096, 8.57], [1.698, 2.78, 6.162], [0.198, 5.07, 1.738], [6.912, 8.28, 9.907], [10.174, 9.816, 7.009], [4.651, 8.718, 0.393], [7.503, 4.405, 1.347], [1.71, 8.333, 8.126], [8.234, 10.525, 0.088], [2.846, 6.098, 1.831], [10.08, 7.845, 1.628], [0.877, 1.396, 4.032], [0.394, 2.124, 1.264], [2.785, 5.665, 9.915], [3.125, 5.616, 7.386], [0.215, 6.412, 10.134], [0.035, 9.397, 10.018], [7.444, 9.8, 5.647], [4.59, 8.457, 5.793], [4.318, 0.714, 6.405], [6.007, 5.193, 3.768], [5.014, 6.573, 9.339], [1.332, 6.769, 5.652], [7.547, 8.469, 1.779], [6.256, 2.267, 4.34], [8.954, 7.763, 8.575], [1.845, 9.843, 5.11], [4.122, 3.601, 5.125], [0.392, 3.649, 9.828], [6.271, 1.562, 9.693], [1.178, 7.621, 3.272], [4.919, 0.463, 1.152], [3.514, 8.891, 2.969], [9.279, 2.839, 2.904], [4.833, 10.144, 8.669], [2.621, 3.291, 1.978], [0.598, 4.816, 7.416], [7.147, 1.85, 1.811], [5.243, 6.077, 1.471], [5.289, 3.269, 2.144], [6.85, 1.842, 6.962], [2.051, 4.615, 3.805], [5.853, 5.093, 6.901], [1.994, 0.71, 7.672], [10.311, 1.06, 8.913], [7.649, 3.989, 5.444], [10.503, 4.544, 4.899], [4.748, 2.949, 7.654], [3.597, 1.158, 3.572], [8.639, 5.688, 3.297], [9.374, 2.704, 7.287], [8.435, 2.734, 10.3], [2.575, 3.069, 8.781], [6.847, 7.564, 4.084], [8.21, 6.423, 0.2], [9.569, 8.613, 4.522], [3.829, 6.228, 4.635], [6.697, 7.663, 7.099], [6.031, 10.371, 3.538], [7.42, 10.197, 8.182]], "Ta": [[3.985, 6.942, 0.333], [6.256, 3.128, 0.298], [0.98, 6.794, 1.305], [5.303, 1.284, 2.862], [0.721, 9.967, 8.403], [5.859, 3.238, 6.052]], "Zr": [[1.478, 6.387, 8.462], [7.489, 3.644, 3.316], [8.664, 8.497, 6.71], [8.144, 1.429, 8.496], [0.675, 3.254, 3.055], [4.334, 4.628, 8.74], [2.084, 2.74, 0.188], [9.359, 4.681, 10.496], [7.17, 6.499, 2.188], [9.123, 1.374, 1.276], [2.822, 8.043, 4.634], [8.962, 8.451, 10.601], [2.118, 4.801, 5.772], [10.255, 6.581, 4.277], [3.979, 4.733, 3.011], [7.734, 9.366, 3.612], [7.121, 6.529, 8.884], [3.854, 1.329, 8.533], [0.376, 10.018, 3.58], [3.092, 9.874, 1.306], [5.759, 9.914, 6.775], [5.691, 6.651, 5.447], [6.168, 10.062, 10.254], [0.679, 2.621, 8.007], [2.558, 1.128, 5.34], [9.224, 4.6, 6.575]]}}, "structure_relaxed_by_dft": {"cubic_cell_side_angstrom": 10.609, "positions_angstrom": {"O": [[9.158, 0.046, 2.839], [4.35, 3.085, 10.325], [2.261, 8.051, 0.439], [9.054, 6.587, 6.025], [2.649, 0.819, 10.29], [6.312, 4.488, 9.586], [1.225, 10.177, 1.923], [8.651, 5.061, 8.556], [1.688, 2.793, 6.139], [0.176, 5.043, 1.707], [6.906, 8.267, 9.828], [10.233, 9.778, 7.023], [4.649, 8.697, 0.405], [7.493, 4.392, 1.337], [1.783, 8.348, 8.148], [8.239, 10.503, 0.054], [2.819, 6.084, 1.82], [9.999, 7.806, 1.661], [0.874, 1.412, 4.053], [0.404, 2.112, 1.272], [2.761, 5.64, 9.899], [3.115, 5.614, 7.368], [0.21, 6.439, 10.118], [0.064, 9.376, 10.021], [7.406, 9.778, 5.612], [4.574, 8.412, 5.768], [4.361, 0.712, 6.392], [5.985, 5.172, 3.762], [4.984, 6.569, 9.32], [1.307, 6.777, 5.682], [7.471, 8.492, 1.719], [6.248, 2.263, 4.321], [8.956, 7.716, 8.541], [1.875, 9.839, 5.11], [4.082, 3.561, 5.079], [0.376, 3.645, 9.811], [6.256, 1.527, 9.641], [1.164, 7.584, 3.268], [4.889, 0.471, 1.136], [3.509, 8.828, 2.962], [9.259, 2.83, 2.892], [4.859, 10.116, 8.672], [2.63, 3.281, 1.996], [0.588, 4.805, 7.401], [7.126, 1.827, 1.792], [5.22, 6.049, 1.47], [5.278, 3.264, 2.104], [6.857, 1.919, 6.982], [2.008, 4.665, 3.781], [5.836, 5.084, 6.89], [2.043, 0.746, 7.658], [10.316, 1.065, 8.921], [7.631, 3.997, 5.423], [10.47, 4.541, 4.891], [4.677, 2.966, 7.598], [3.57, 1.11, 3.543], [8.608, 5.673, 3.277], [9.375, 2.681, 7.258], [8.396, 2.724, 10.287], [2.566, 3.092, 8.78], [6.833, 7.547, 4.037], [8.175, 6.409, 0.184], [9.551, 8.619, 4.528], [3.813, 6.197, 4.641], [6.68, 7.651, 7.073], [6.011, 10.352, 3.505], [7.477, 10.157, 8.102]], "Ta": [[3.963, 6.929, 0.332], [6.262, 3.097, 0.29], [0.961, 6.789, 1.325], [5.282, 1.294, 2.848], [0.795, 9.979, 8.429], [5.847, 3.227, 6.03]], "Zr": [[1.469, 6.4, 8.419], [7.478, 3.645, 3.304], [8.663, 8.527, 6.709], [8.166, 1.403, 8.476], [0.662, 3.248, 3.075], [4.298, 4.617, 8.727], [2.069, 2.741, 0.202], [9.345, 4.673, 10.491], [7.143, 6.495, 2.155], [9.122, 1.358, 1.265], [2.804, 8.018, 4.645], [8.96, 8.421, 10.554], [2.113, 4.794, 5.747], [10.2, 6.57, 4.28], [3.953, 4.729, 2.997], [7.709, 9.355, 3.581], [7.09, 6.508, 8.841], [3.932, 1.359, 8.608], [0.371, 10.025, 3.616], [3.082, 9.853, 1.327], [5.727, 9.831, 6.768], [5.695, 6.622, 5.422], [6.175, 10.016, 10.282], [0.704, 2.623, 7.983], [2.6, 1.145, 5.362], [9.194, 4.588, 6.58]]}}, "run_times": ["melt and quench on the learned potential PET-MAD-S 1.6 (with VASP's single points, to correct its pressure), 6 runs (99 atoms): 3,419 to 7,706 s each on 4 vCPUs (AMD EPYC, Intel Xeon).", "r²SCAN+rVV10 relaxation in VASP, 6 runs (99 atoms): 344 to 1,109 s each on 16 vCPUs (AMD EPYC, Intel Xeon).", "r²SCAN response to a field in VASP, 4 runs (99 atoms): 1,008 to 2,442 s each on 16 vCPUs (AMD EPYC, Intel Xeon).", "r²SCAN+rVV10 force constants in VASP, 4 runs (99 atoms): 473 to 808 s each on 16 vCPUs (AMD EPYC, Intel Xeon).", "r²SCAN+rVV10 elastic constants in VASP, 6 runs (99 atoms): 885 to 1,201 s each on 16 vCPUs (AMD EPYC, Intel Xeon).", "HSE06 levels in VASP, 4 runs (99 atoms): 168 to 422 s each on 16 vCPUs (AMD EPYC, Intel Xeon).", "r²SCAN optical spectrum in VASP, 4 runs (99 atoms): 597 to 1,136 s each on 16 vCPUs (AMD EPYC, Intel Xeon)."]}